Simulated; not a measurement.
{"formula": "CaH2At2", "space_group": "C2/m", "property": "refractive index and optical absorption", "method": {"name": "r²SCAN+rVV10 by independent particles, moved to HSE06's gap, without excitons, local fields, phonons or spin–orbit coupling", "program": "dft", "known_error": "In our tests on 54 crystals with direct gaps over 1.2 eV, it missed the refractive index measured below the gap by 3% on average, while Abbe numbers were about a quarter too high, and absorption near the edge was often only half the measured."}, "notes": ["Local fields would lower the index and the absorption most for light polarised perpendicular to its layers. In our tests on four layered semiconductors, that index less the one within the layers was 0.2 to 0.6 too high, so a large birefringence may be half the real one, and a small one many times too small or of the wrong sign. If p, d or f levels of At form a band edge, spin–orbit coupling mixes them, which can shrink the spread between polarisations.", "The onsets rest on HSE06's gap, which is too narrow in such halides, and leave out excitons, which lower a real edge and so take back part of that error. In our tests on five, that gap lay from 1.5 eV under the measured edge of absorption to 0.3 above it.", "Coordinates of k are in the reciprocal axes of the conventional cell.", "The remaining notes are on the crystal's structure and ground state.", "Nearly all the compounds of At from which the hull is built are copies of like elements' compounds, so a missing competing phase is likelier than usual.", "Spin–orbit coupling, left out unless a result names it, is strong in At. In our r²SCAN tests it raised four astatides' formation energies by 0.2 eV per At atom, lowered KAtF₄'s by as much, and narrowed the astatides' gaps by up to 0.9 eV.", "The gap in r²SCAN+rVV10 is typically 20 to 30% too narrow, by our tests.", "With spin–orbit coupling a gap in r²SCAN+rVV10 is usually too narrow, so it needn't be nearer the real one than the gap without."], "caution": "Some of these results are doubtful; see the notes after them.", "structure": {"cell": {"a": 7.887, "b": 4.565, "c": 8.885, "beta": 90.34}, "sites": [["Ca", "2a", 0, 0, 0], ["H", "4i", 0.0424, 0, 0.5187], ["At", "4i", 0.3325, 0, 0.7899]], "relaxed_in": "r²SCAN+rVV10", "starting_structure": "a guess, made by putting other elements into another crystal's structure, with its cell estimated from like compounds, by learned potentials and a fit to DFT's volumes"}, "values": {"refractive_index_at_long_wavelengths": 1.92, "electronic_permittivity": 3.7, "refractive_index_at_589_nm": 1.99, "refractive_index_at_589_nm_by_polarisation": {"at 13° from c": 1.95, "along b": 2.0, "at 13° from a": 2.02}, "birefringence_at_long_wavelengths": 0.062, "birefringence_at_589_nm": 0.074, "abbe_number": 19, "onset_of_direct_absorption_at_1_per_μm_eV": 4.59, "onset_above_band_gap_eV": 0.22, "onset_of_direct_absorption_at_10_per_μm_eV": 4.84, "direct_absorption_at_589_nm_per_μm": 0, "efficiency_of_an_ideal_solar_cell_0.5_μm_thick_by_direct_absorption_percent": 0.0}, "ground_state": {"method": "r²SCAN+rVV10", "program": "dft", "energy_above_hull_meV_per_atom": 19, "magnetic_order": "none"}, "notes_on_the_results": {"notes": ["Every transition is moved up by 0.37 eV, which makes the least direct gap 4.58 eV, as in HSE06. The band gap in HSE06 is 4.37 eV, and without phonons nothing is absorbed between the two.", "The transition across r²SCAN+rVV10's least direct gap, at the zone-boundary point k = (0, 0, 0.5), is allowed: its Kane energy 2|p|²/m is 9.15 eV, as a mean over polarisations. That is summed over the 2 transitions within about 0.03 eV of the lowest.", "Some polarisation reaches 1 per μm at 4.58 eV, and at 4.90 eV all of them do, a spread of 0.31 eV. The first polarisation lies along a and the last along c, 90° apart.", "Up to 12 eV, the mean ε₂, smoothed by 0.1 eV, has peaks of 5.2 at 5.0 eV, 7.4 at 6.4 eV, 6.0 at 7.2 eV and 3.6 at 8.6 eV.", "Spin–orbit coupling, which is left out, narrows the least direct gap by 1.00 eV, and may move the onsets by as much.", "The remaining notes are on the crystal's structure and ground state.", "The crystal's relaxation began in space group P-1 with 5 atoms in the primitive cell, and ended within 0.03 Å of the higher symmetry of space group C2/m."]}, "run_times": {"this_property": ["HSE06 single point with band energies (5 atoms, 32 k-points, bands at 8 k-points): 7 s on 16 vCPUs (AMD EPYC).", "r²SCAN+rVV10 single point with independent-particle optics, 2 runs (5 atoms, 108 k-points): 37 s (1 k-point for the optics, 19 empty bands) and 9.5 min (34 empty bands, k·p interpolation between the k-points) on 4 vCPUs (Intel Xeon).", "Together these used 42 vCPU-minutes."]}}